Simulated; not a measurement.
{"formula": "NaPrTiO4", "space_group": "P4/nmm", "property": "pair of antisites", "of": {"defect": "Na and Pr on each other's sites", "charge": 0}, "method": {"name": "r²SCAN supercell, relaxed in a fixed cell", "program": "our DFT code", "known_error": "It wasn't checked against measurement; in our tests larger cells changed it by up to 0.52 eV, and may change it by more where the two atoms aren't neighbours or leave their sites."}, "notes": ["Two nearby atoms of unlike elements, from among Na, Pr and Ti, were exchanged in a supercell of 112 atoms that repeats every 10.6 Å, and all atoms were relaxed in the fixed cell.", "Only the neutral defect was calculated, though in a crystal with a gap a charged one may cost less.", "The remaining notes are on the crystal's structure and ground state.", "Pr is calculated as trivalent, with its 4f electrons held in the core, so their moment and levels are left out. Its PAW file is pslibrary's, regenerated with an added f projector that was set by agreement with VASP.", "Pr's filled 4f level can really lie above the anions' bands, and narrow the gap greatly.", "The gap in r²SCAN is usually too narrow, unless a real 4f level lies inside it."], "values": {"energy_to_exchange_two_nearby_atoms_eV": 1.44}, "structure": {"origin_choice": 2, "cell": {"a": 3.734, "c": 13.087}, "sites": [["Na", "2c", 0.25, 0.25, 0.0826], ["Pr", "2c", 0.25, 0.25, 0.3903], ["Ti", "2c", 0.25, 0.25, 0.7749], ["O", "2c", 0.25, 0.25, 0.5715], ["O", "2c", 0.25, 0.25, 0.9081], ["O", "4f", 0.75, 0.25, 0.262]], "relaxed_in": "r²SCAN", "starting_structure": "a calculated one from the Materials Project"}, "ground_state": {"method": "r²SCAN", "program": "our DFT code", "energy_above_hull_meV_per_atom": 0, "magnetic_order_without_4f_moments": "none"}, "notes_on_the_results": {"notes": ["The cheapest pair is Na–Pr (4.03 Å), whose exchange takes 1.44 eV.", "The mean distance to the atoms that were nearest to each site goes from 2.28 to 2.41 Å with Pr on Na's site (1 O) and from 2.48 to 2.56 Å with Na on Pr's site (5 O).", "The crystal's gap in r²SCAN is 3.03 eV, and the swap leaves no level deep in it, and no free electrons or holes. Its filled levels lie up to about 0.2 eV above the valence band.", "A learned potential (PET-OMat) gave DFT its first guess, and found no other low minimum by pushing the atoms around this pair, leaving aside any in which it goes back. Further pairs were relaxed only with that potential, which puts Na–Ti (3.23 Å) and Pr–Ti (3.41 Å) higher, though it can misrank them."]}, "run_times": {"this_property": ["The learned potential PET-OMat, relaxations of a supercell with an antisite pair (112 atoms, 3 defect positions): 2.2 min on 16 vCPUs (AMD EPYC).", "Our DFT code, r²SCAN relaxation in a fixed cell, 2 runs (112 atoms, 4 k-points, 6 steps): 23 to 40 s each on 16 vCPUs (Intel Xeon).", "Our DFT code, r²SCAN single point, 3 runs (112 atoms): from 29 s (4 k-points, spin-polarised) to 72 s (18 k-points) on 16 vCPUs (Intel Xeon), summing to 2.4 min.", "Our DFT code, r²SCAN single point, 2 runs (14 atoms): 6 s (32 k-points) and 11 s (144 k-points) on 4 vCPUs (Intel Xeon).", "Together these used 92 vCPU-minutes.", "Its runs, timed or not, include those on the perfect crystal."]}}